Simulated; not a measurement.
{"formula": "Hf2AuB2", "space_group": "Cmmm", "property": "Bader charges", "method": {"name": "r²SCAN, with Bader's analysis of the density", "program": "our DFT code", "known_error": "In our tests on over 100 crystals, our DFT code's and VASP's mean charges of an element differed by 0.01 e in the median, and by about 0.3 e at most, in perchlorates, where our DFT code's match a calculation with all the electrons."}, "notes": ["A Bader charge is not an oxidation state: in a salt it's usually smaller, and in an alloy it also counts how the atoms share the space.", "Our own script averages the atoms' charges, and gives any maximum of the density on a bond between two like atoms of a non-metal or metalloid to those atoms.", "Electrons between the atoms, as in an electride, count as an atom's unless the density has a maximum there.", "The values leave out spin–orbit coupling."], "values": {"mean_charges_e": {"Hf": 1.71, "Au": -1.29, "B": -1.07}, "mean_basin_volumes_Å3": {"Hf": 12.6, "Au": 23.1, "B": 10.2}}, "structure": {"cell": {"a": 3.134, "b": 12.844, "c": 3.412}, "sites": [["Hf", "4i", 0, 0.1442, 0], ["Au", "2c", 0.5, 0, 0.5], ["B", "4j", 0, 0.2797, 0.5]], "relaxed_in": "r²SCAN", "starting_structure": "a calculated one from the Open Quantum Materials Database"}, "ground_state": {"method": "r²SCAN", "program": "our DFT code", "energy_above_hull_meV_per_atom": 79, "magnetic_order": "none"}, "run_times": {"this_property": ["Our DFT code, r²SCAN single point with Bader charges (5 atoms, 1,280 k-points): 19 s on 4 vCPUs (AMD EPYC)."]}}